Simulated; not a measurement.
{"formula": "BaSr2Np3N8", "space_group": "R3m", "property": "band gap", "method": {"name": "HSE06, without phonons or spin–orbit coupling", "program": "dft", "known_error": "We have no test on such magnets, and in our tests on four magnetic dioxides of actinides HSE06 missed the measured gap by 0.3 eV on average."}, "notes": ["The least direct gap is taken within one spin.", "Spin–orbit coupling, which is left out, splits a partly filled f shell, and may change this gap markedly.", "Coordinates of k are in the reciprocal axes of the conventional cell.", "The remaining notes are on the crystal's structure and ground state.", "A partly filled 5f shell has several states in r²SCAN, and a calculation can end in one that is up to 0.1 eV per atom above the lowest, with another gap and another ranking of the magnetic orders.", "The ground state's moments on neptunium are the spins alone, without the orbital moments that spin–orbit coupling brings. The real moments on neptunium, and their order, may be quite different, or they may vanish.", "r²SCAN puts the filled 5f levels of neptunium too high and the empty ones too low, so the real gap may be much wider than r²SCAN's.", "r²SCAN can choose the wrong magnetic order, or give one to a crystal that really has none."], "caution": "The crystal's structure or ground state is in some doubt; see the notes after the results.", "structure": {"cell": {"a": 6.977, "c": 17.875}, "sites": [["Ba", "3a", 0, 0, 0], ["Sr", "3a", 0, 0, 0.2306], ["Sr", "3a", 0, 0, 0.6175], ["Np", "9b", 0.167, 0.833, 0.4513], ["N", "3a", 0, 0, 0.3899], ["N", "3a", 0, 0, 0.8435], ["N", "9b", 0.138, 0.862, 0.7267], ["N", "9b", 0.1918, 0.8082, 0.1763]], "relaxed_in": "r²SCAN", "starting_structure": "a calculated one from the Alexandria database"}, "values": {"band_gap_eV": 1.92, "gap_type": "indirect, but nearly direct", "valence_top_at": "zone-boundary point k = (0, 0.5, 1)", "conduction_bottom_at": "zone-boundary point k = (0, 0, 1.5)", "least_direct_gap_eV": 1.94, "least_direct_gap_at": "zone-boundary point k = (0, 0.5, 1)", "band_gap_with_spin_orbit_eV": null}, "ground_state": {"method": "r²SCAN", "program": "dft", "energy_above_hull_meV_per_atom": 22, "band_gap_eV": 1.1, "band_gap_with_spin_orbit_eV": 0.84, "magnetic_order": "ferrimagnetic", "kind_of_order_is_decided_in_this_method": false}, "notes_on_the_results": {"notes": ["Both edges belong to the majority spin.", "HSE06 with spin–orbit coupling isn't set up here for magnets. The change that the coupling makes in r²SCAN would leave a gap of 1.66 eV, but what it does to this partly filled shell there needn't hold in HSE06.", "The remaining notes are on the crystal's structure and ground state.", "The magnetic order is undecided, since the lowest states are too close to rank with confidence."]}, "run_times": {"this_property": ["HSE06 single point with band energies, 2 runs (14 atoms, 3×3×3 k-mesh, bands at 6 k-points, spin-polarised): 3.2 to 4.1 min each on 16 vCPUs.", "PBEsol+U single point, 2 runs (14 atoms, 16 k-points, spin-polarised): 13 to 50 s each on 4 vCPUs.", "PBEsol+U search for the lowest filling of the orbitals (14 atoms, 16 k-points, spin-polarised, light settings): 48 s on 4 vCPUs (Intel Xeon).", "Together these used 2.1 vCPU-hours."]}}